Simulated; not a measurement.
{"formula": "FeRh2Ir5", "space_group": "I4/mmm", "property": "relaxed structure and formation energy", "method": {"name": "r²SCAN", "program": "dft", "known_error": "On magnetic metals in our tests, it missed measured formation enthalpies by 0.08 eV per atom and volumes by 2% on average. Its competing phases and elements may have used any of our builds. Put on one zero, their energies agreed within 0.13 meV per atom in nine of ten, but about one magnetic run in fifty ended in another state."}, "notes": ["A learned potential took the relaxation's first steps, and DFT finished it. No distortion of lower symmetry was looked for, except any that an order of spins or orbitals brings, so the crystal may be unstable against one.", "The values with spin–orbit coupling rest on a further run, with no atom moved and the spins started along c. All the others leave it out.", "The hull is built from a list of measured and predicted phases of these elements, in the same method. Most of those were relaxed by a learned potential and then loosely by DFT, which in a few left the potential's cell as it was.", "In our tests the cohesive energies of 22 transition metals missed by 0.4 eV per atom on average, and a compound carries its elements' errors in proportion.", "The states at the Fermi level are averaged over about 0.1 eV.", "A label such as Ir1 counts that element's sites, in the structure's order.", "The formation energy is relative to ferromagnetic bcc Fe, fcc Rh and fcc Ir.", "Our list of phases has no other structure of this formula, so none was compared.", "r²SCAN puts the magnetic metals Cr, Fe and Co too low in energy beside many of their compounds, so one that has been made can seem unstable, most of all where that element is among its competing phases. In our tests, the formation energies of CoSb, Co₂P, Zr₂Co, HfCo₂, FeGe, FeSi and Cr₃Si lay about 0.1 to 0.2 eV per atom above measured ones, but those of Pt's alloys with Cr or Fe (CrPt₃, FePt, FePt₃ and Fe₃Pt) lay about as far below.", "r²SCAN can give a metal moments that are too large, or that the real one lacks, and can choose the wrong order."], "structure": {"cell": {"a": 3.808, "c": 15.296}, "sites": [["Fe", "2a", 0, 0, 0], ["Rh", "4e", 0, 0, 0.2497], ["Ir", "2b", 0, 0, 0.5], ["Ir", "8g", 0, 0.5, 0.1244]], "relaxed_in": "r²SCAN", "before_relaxation": {"source": "a calculated one from the Alexandria database", "space_group": "I4/mmm", "cell": {"a": 3.842, "c": 15.326}, "sites": [["Fe", "2a", 0, 0, 0], ["Rh", "4e", 0, 0, 0.2493], ["Ir", "2b", 0, 0, 0.5], ["Ir", "8g", 0, 0.5, 0.1227]]}}, "values": {"formation_energy_eV_per_atom": -0.054, "energy_above_hull_meV_per_atom": 22, "cohesive_energy_eV_per_atom": 6.45, "band_gap_eV": 0.0, "states_at_fermi_level_per_eV_per_atom": 0.87, "unenhanced_sommerfeld_coefficient_mJ_per_K2_per_mol_of_atoms": 2.06, "density_g_per_cm3": 18.31, "volume_Å3_per_atom": 13.86, "magnetic_order": "antiferromagnetic", "kind_of_order_is_decided_in_this_method": true, "net_moment_μB_per_formula_unit": 0.0, "formation_energy_with_spin_orbit_eV_per_atom": -0.064, "band_gap_with_spin_orbit_eV": 0.0, "states_at_fermi_level_with_spin_orbit_per_eV_per_atom": 0.9, "dimensions_of_bonding": 3, "is_polar": false, "nearest_neighbours_Å": {"Fe–Ir": 2.69, "Ir–Ir": 2.69, "Rh–Rh": 2.69}, "neighbours": {"Fe": "12 Ir at 2.69 Å [cuboctahedron]", "Rh": "4 Rh at 2.69 Å and 8 Ir (4 at 2.70 and 4 at 2.71 Å) [cuboctahedron]", "Ir1": "8 Ir at 2.69 Å and 4 Fe at 2.69 Å [cuboctahedron]", "Ir2": "2 Fe at 2.69 Å, 6 Ir at 2.69 Å and 4 Rh (2 at 2.70 and 2 at 2.71 Å) [cuboctahedron]"}, "shortest_distances_of_other_pairs_Å": {"Fe–Fe": 3.81, "Fe–Rh": 3.82}, "lowest_mixture_of_other_formulas": [{"formula": "RhIr2", "space_group": "Immm", "share_of_atoms": 0.5, "formation_energy_eV_per_atom": -0.027, "structure_is_from": "Alexandria"}, {"formula": "FeIr7", "space_group": "Fm-3m", "share_of_atoms": 0.333, "formation_energy_eV_per_atom": -0.071, "structure_is_from": "Alexandria"}, {"formula": "FeRh", "space_group": "Pm-3m", "share_of_atoms": 0.167, "formation_energy_eV_per_atom": -0.235, "structure_is_from": "the Materials Project"}], "energy_above_that_mixture_meV_per_atom": 22}, "run_times": {"relaxation_and_ground_state": ["The learned potential PET-OMat, first guess at the structure, which DFT may not use (8 atoms): 9 s on 4 vCPUs (AMD EPYC).", "r²SCAN single point, 6 runs: from 9 s (8 atoms, 400 k-points, light settings) to 26 s (16 atoms, 200 k-points, spin-polarised, light settings) on 4 vCPUs (AMD EPYC), summing to 93 s.", "r²SCAN single point, 4 runs (16 atoms, spin-polarised): from 12 s (200 k-points, light settings) to 32 s (450 k-points) on 16 vCPUs (AMD EPYC), summing to 81 s.", "r²SCAN relaxation, 3 runs (spin-polarised): from 12 s (8 atoms, 400 k-points, 5 steps) to 51 s (16 atoms, 450 k-points, 3 steps) on 16 vCPUs (AMD EPYC), summing to 91 s.", "r²SCAN single point with band energies (16 atoms, 450 k-points, bands at 282 k-points, spin-polarised): 84 s on 16 vCPUs (AMD EPYC).", "r²SCAN single point with density of states (16 atoms, 96 k-points, 768-point k-mesh for the density of states, spin-polarised): 37 s on 16 vCPUs (AMD EPYC).", "r²SCAN+SOC single point with density of states (16 atoms, 96 k-points, 768-point k-mesh for the density of states): 2.2 min on 16 vCPUs (AMD EPYC).", "Together these used 2.0 vCPU-hours."]}}